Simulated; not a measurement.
{"formula": "MgBeSe2", "space_group": "I-42d", "property": "point defect", "of": {"defect": "F on Se's site"}, "method": {"name": "HSE06 supercell at one k-point, with the atoms held where r²SCAN left them after a search in PBEsol, and corrected for its size", "program": "VASP 6.6.1, with our DFT code for the band gap and the permittivities, and pydefect 0.10.1 for the correction"}, "notes": ["Charges from +1 to −1 were calculated, in a supercell of 48 atoms whose images lie 10.4 Å apart. There, at one mean-value k-point, away from Γ, VASP relaxed nine defect structures with PBEsol, and then, with r²SCAN, the best at each charge that the defect held. A relaxation stops, often at its first step in the second functional, once it is predicted to gain under 4 meV more in the first or 8 meV in the second, and that gain is counted. One that runs out of steps may have up to 50 meV left. The size correction (after Kumagai and Oba) uses a static permittivity of 7.5 to 7.7 by axis.", "Only the nearest neighbours are listed, so longer bonds may be left out.", "The remaining notes are on the crystal's structure and ground state.", "The gap in r²SCAN is typically 20 to 30% too narrow, by our tests."], "caution": "Some of these results are doubtful; see the notes after them.", "values": {"host_band_gap_eV": 3.65, "stable_charges": [1, -1], "transition_levels": [{"charges": "+1/-1", "above_valence_band_eV": 3.04, "below_conduction_band_eV": 0.61}]}, "structure": {"cell": {"a": 5.644, "c": 10.715}, "sites": [["Mg", "4a", 0, 0, 0], ["Be", "4b", 0, 0, 0.5], ["Se", "8d", 0.2962, 0.25, 0.125]], "relaxed_in": "r²SCAN", "starting_structure": "a calculated one from the Alexandria database"}, "ground_state": {"method": "r²SCAN", "program": "our DFT code", "energy_above_hull_meV_per_atom": 44, "magnetic_order": "none"}, "notes_on_the_results": {"notes": ["VASP then ran HSE06 on four of the defect's structures and on the perfect cell, with the atoms held. Those are the states that were stable in r²SCAN or might become so, and the hybrid hasn't tested any other charge. The valence-band top is the perfect cell's highest level, moved by r²SCAN's step from its k-point to the true top, and the gap of 3.6 eV is HSE06's by our DFT code.", "As the Fermi level rises through the gap, the defect's charge goes from +1 to −1. (+1/−1) lies 3.04 eV above the valence-band top and 0.61 eV below the conduction-band bottom. It takes more than one electron at once (negative U), and there the charge 0 lies 0.14 eV higher.", "Counting from the valence-band top, the study from r²SCAN's energies, in the same gap, has (+1/0) at 3.01 eV; (0/−1) at 3.10 eV. That study's energy at a charge of 0 isn't plain r²SCAN's, whose self-interaction tends to spread a carrier. The trapped electron's energy is taken from its orbital, as calculated in the same structure without that carrier. Not all of that study's levels are settled.", "At a charge of +1, it has 2 Mg at 1.90 Å, where Se had 2 Be at 2.26 Å and 2 Mg at 2.57 Å (of which 2 Be are now 3.32 to 3.39 Å away), and lies 0.9 Å off the site. At a charge of −1, it has 1 Be at 1.53 Å and 1 Mg at 1.96 Å, where Se had 2 Be at 2.26 Å and 2 Mg at 2.57 Å (of which 1 Mg is now 2.89 Å away and 1 Be is now 3.23 Å away), and lies 1.3 Å off the site.", "With self-interaction taken out, the study in r²SCAN traps an electron 0.64 eV from the conduction-band bottom, at a charge of 0. Methods can differ by half an eV or more on such a carrier, even on one structure.", "HSE06 often makes so wide a gap too narrow, by a few tenths of an eV or, in the widest, by over 2 eV, so levels may lie further from one edge or both than is given, and one just inside the true gap may be missed."], "on_the_method": {"known_error": "Twenty donors' levels were 0.13 eV from measured ones on average, but the eight deeper than 0.1 eV were 0.3 off and the worst 1.2."}}, "run_times": {"this_property": ["Our DFT code, r²SCAN single point (8 atoms, 75 k-points): 3 s on 4 vCPUs (Intel Xeon 6975P-C).", "Our DFT code, HSE06 single point with band energies (8 atoms, 32 k-points, bands at 1 k-point): 23 s on 16 vCPUs (AMD EPYC).", "Our DFT code, r²SCAN single point with band energies (8 atoms, 5×5×5 k-mesh, bands at 4 k-points): 10 s on 4 vCPUs (AMD EPYC).", "Our DFT code, r²SCAN DFPT Γ-point phonons, permittivity and Born charges with their ground state (8 atoms, 75 k-points, further k-points of its own for the field's response): 20 s on 16 vCPUs (AMD EPYC).", "pydefect, finite-size charge corrections, 16 runs: 2 to 3 s each on 4 vCPUs (AMD EPYC), summing to 43 s.", "Its runs, timed or not, include those on the perfect crystal, and the semilocal search for the defect's structures."]}}